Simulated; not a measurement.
{"formula": "C12H10N2O5", "space_group": "P-1", "property": "effective masses", "method": {"name": "r²SCAN+rVV10 without spin–orbit coupling or phonons, as the bare bands' conductivity masses, averaged over each edge's carriers at 300 K", "program": "The DFT code and BoltzTraP2 26.3.1"}, "notes": ["A carrier's mass is the harmonic mean over directions.", "The distance to the next band is the least at one k-point, among the states within 0.1 eV of the edge.", "A density-of-states mass gives the effective density of states at 300 K, and can lie under the conductivity mass where a band isn't parabolic.", "Values are capped at 50 mₑ. A heavier mass is only rough, and the interpolation's noise can make it far too light.", "Coordinates of k are in the reciprocal axes of the conventional cell.", "The remaining notes are on the crystal's structure and ground state.", "In a crystal of molecules, the gap in r²SCAN+rVV10 was typically 35 to 45% narrower than by G₀W₀ in our tests."], "structure": {"cell": {"a": 6.189, "b": 6.811, "c": 13.619, "alpha": 97.66, "beta": 92.53, "gamma": 106.78}, "sites": [["C", "2i", 0.0423, 0.0429, 0.2205], ["C", "2i", 0.1142, 0.884, 0.1729], ["C", "2i", 0.1489, 0.9193, 0.82], ["C", "2i", 0.1869, 0.1994, 0.9525], ["C", "2i", 0.2294, 0.2621, 0.6052], ["C", "2i", 0.265, 0.0425, 0.9069], ["C", "2i", 0.2962, 0.3411, 0.048], ["C", "2i", 0.305, 0.6166, 0.4118], ["C", "2i", 0.3101, 0.2027, 0.5172], ["C", "2i", 0.3859, 0.5585, 0.3233], ["C", "2i", 0.3792, 0.3851, 0.6856], ["C", "2i", 0.4568, 0.7358, 0.4912], ["H", "2i", 0.0536, 0.6471, 0.058], ["H", "2i", 0.0495, 0.2177, 0.6137], ["H", "2i", 0.1359, 0.1339, 0.2883], ["H", "2i", 0.1259, 0.5663, 0.4212], ["H", "2i", 0.2084, 0.7959, 0.7836], ["H", "2i", 0.1949, 0.1111, 0.4548], ["H", "2i", 0.2596, 0.8423, 0.1997], ["H", "2i", 0.2709, 0.4698, 0.26], ["H", "2i", 0.4147, 0.0163, 0.9391], ["H", "2i", 0.4074, 0.5412, 0.8206], ["O", "2i", 0.1642, 0.7408, 0.5888], ["O", "2i", 0.2114, 0.4809, 0.0783], ["O", "2i", 0.2903, 0.4454, 0.7667], ["O", "2i", 0.4618, 0.3015, 0.0886], ["O", "2i", 0.4927, 0.1052, 0.346], ["N", "2i", 0.0001, 0.2295, 0.9112], ["N", "2i", 0.3713, 0.7935, 0.5833]], "relaxed_in": "r²SCAN+rVV10", "starting_structure": "a measured one from the Crystallography Open Database"}, "values": {"electron_mass_mₑ": 34, "electron_masses_by_direction_mₑ": {"at 5° from [111]": 20, "at 34° from the normal to the bc plane": 40, "at 17° from b": "over 50"}, "electron_density_of_states_mass_mₑ": 15, "effective_density_of_conduction_states_at_300_K_per_cm3": 1.4e+21, "conduction_bottom_at": "near k = (0.25, −0.15, 0.45)", "distance_to_the_next_conduction_band_eV": 0.07, "hole_mass_mₑ": "over 50", "hole_masses_by_direction_mₑ": {"along b": 25, "at 10° from c": "over 50", "at 8° from the normal to the bc plane": "over 50"}, "hole_density_of_states_mass_mₑ": 19, "effective_density_of_valence_states_at_300_K_per_cm3": 2.1e+21, "valence_top_at": "zone-boundary point k = (0, 0.5, 0)", "distance_to_the_next_valence_band_eV": 0.18}, "ground_state": {"method": "r²SCAN+rVV10", "program": "dft", "energy_above_hull_meV_per_atom": 320, "magnetic_order": "none"}, "notes_on_the_results": {"notes": ["The conduction band comes within 0.02 eV of its bottom at a point near k = (0.33, −0.33, 0.5) too.", "Electrons, whose edge lies at a point near k = (0.25, −0.15, 0.45): 19.5 mₑ at 5° from [111], 39.5 at 34° from the normal to the bc plane and 79 at 17° from b, with a harmonic mean of 33.6. Their band comes within 0.02 eV of that edge at a point near k = (0.33, −0.33, 0.5), where the gap counts as direct. Their density-of-states mass, with all bands and valleys, is 14.7 mₑ. At the edge's own wavevector, the next band lies 0.21 eV higher. Among the states within 0.1 eV of the edge, that vertical distance falls to about 0.07 eV.", "The valence band comes within 0.02 eV of its top at a point near k = (0.33, −0.33, 0.5) too.", "Holes, whose edge lies at the zone-boundary point k = (0, 0.5, 0): 24.8 mₑ along b, 370 at 10° from c and 1700 at 8° from the normal to the bc plane, with a harmonic mean of 69. Their band comes within 0.02 eV of that edge at a point near k = (0.33, −0.33, 0.5), where the gap counts as direct. Their density-of-states mass, with all bands and valleys, is 18.9 mₑ. At the edge's own wavevector, the next band lies 0.34 eV lower. Among the states within 0.1 eV of the edge, that vertical distance falls to about 0.18 eV.", "The remaining notes are on the crystal's structure and ground state.", "Its volume ends 7% smaller than in the measured structure from which it began. The calculation leaves out thermal and zero-point expansion."], "on_the_method": {"known_error": "We have no test on crystals of molecules or on bands as narrow as its electrons' and holes', whose masses depend strongly on the functional, and whose real carriers often hop as small polarons."}}, "run_times": {"this_property": ["r²SCAN+rVV10 single point with band energies, 5 runs (58 atoms, 18 k-points): from 9 s (bands at 2 k-points) to 70 s (bands at 320 k-points) on 16 vCPUs (Intel Xeon), summing to 3.8 min.", "BoltzTraP2, band interpolation and Boltzmann transport (58 atoms, 6 bands, 168 irreducible k-points): 3 s on 4 vCPUs (AMD EPYC).", "Together these used 60 vCPU-minutes."]}}